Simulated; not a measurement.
{"property": "XPS core-level shifts at a defect", "host": "wurtzite ZnO", "formula": "ZnO", "space_group": "P6_3mc", "defect": "Na on a site of Zn next to a vacancy of O", "symbol": "Na_Zn–v_O(+1)", "charge": 1, "series": ["Core-level shifts of Na in wurtzite ZnO", "Core-level shifts of the host's atoms around a guest on a site of Zn next to a vacancy of O in wurtzite ZnO"], "method": "Every value is calculated by DFT, and not measured, in the plane-wave PAW program VASP 6.6.1. The cell has 140 sites, on a lattice from r²SCAN in our DFT code, with one mean-value k-point, a cutoff of 410 eV, a finer grid for the density than usual and the PAW files Na_pv, O and Zn. The start is the lowest state of this charge in an earlier search of many sites, shapes and spins, in r²SCAN and HSE06. Its relaxation is in the meta-GGA r²SCAN, as a closed shell. That state's bonds, charges and core levels are used to choose at most three atoms, within 5.5 Å of the defect. On that structure, r²SCAN, the screened hybrid HSE06 and the GGA PBEsol give each one's binding energy as the difference of two total energies (ΔSCF), without and with a whole core hole. Its electron leaves the cell, the valence electrons relax, and the atoms and the other core electrons are held. The hole has no spin, and there is no spin–orbit coupling. Such an energy holds a constant of the PAW file, so only its shift is given, from a reference in the same supercell. Our own code aligns each cell with the perfect one by its far atoms' core levels, and takes out the potential of a charged defect's images, as Kumagai and Oba's point charges (Phys. Rev. B 89, 195205) in the crystal's calculated static permittivity. Bader charges are from critic2, with the smooth valence density summed in the whole density's basins, so they can differ from all-electron ones. The warm-ups start from neutral atoms' density, which in a charged cell draws a harmless warning from VASP's mixer (BRMIX).", "definitions": "A positive shift is to a higher binding energy. It's that between two peaks of one sample, with one Fermi level, in the limit of few defects. A defect that moves the Fermi level also moves all the peaks together, which isn't counted. A charged defect's own potential is counted, with no screening by free carriers or by a nearby defect of the other sign. The initial-state part is from the Kohn–Sham core level in the ground state, and the screening part is the rest, which is negative where the electrons screen the hole better than at the reference. The final state is the one that an SCF with a closed shell reached, and there are no satellites, widths or intensities. Few atoms lie beside a dilute defect, so a shift doesn't show that its peak could be seen. A small v is a vacancy.", "lab_check": "This method missed its lab check, whose mark was a mean miss of 25%. On 36 shifts of a host's atom with one or two known bonds changed, r²SCAN's mean miss was 0.63 eV, or 56% of the measured shifts' mean size (59% in HSE06 and 52% in PBEsol). Of the 34 that were measured at 0.3 eV or more, it gave 33 the right sign and 1 almost no shift, but it gave the smaller shift of Si–H in silicon the wrong sign. All are lines of O, C, Si, Ge or As, so no metal's line was checked, and none was measured at a lone defect in a bulk crystal. They are of the same bond at a surface, at an interface or in a film, where its strain, screening and charge differ. Our shift was too large in 13 of the 14 where our defect was charged (mostly O–H), and too small in 15 of the 22 where it was neutral. On 6 shifts between two forms of a guest, mostly in heavily doped or implanted samples, r²SCAN's mean miss was 2.55 eV (89%), with every sign right. Most of that miss is from two shifts in SiO₂ between forms of opposite charge, which it made about 2.5 times too large.", "known_error": "In our tests in r²SCAN, a cell about twice as large moved 35 shifts at 16 charged defects by a mean 0.02 eV (1.5% of their mean size) and at most 0.08, and 12 shifts at 6 neutral ones by a mean 0.04 eV (6%) and at most 0.15, at a deep defect in silicon. A cutoff of 600 eV with harder PAW files for the light elements moved 20 shifts by a mean 0.01 eV (0.7%). Like atoms' core levels in the perfect cells differ by up to 0.04 eV, and mostly by under 0.01, so a shift of under 0.1 eV means little. Searching 61 defects again, with three times the random moves, found a lower state at 7 of their 183 stable charges (4%).", "lines": [{"line": "Na 1s", "atom": "Na1", "which": "the defect's own Na", "neighbours_in_r²SCAN": "3 O at 2.15 to 2.18 Å", "Bader_charge_in_r²SCAN_e": 0.85, "against": "the line of Na_Zn(-1) in the same crystal", "shift_eV": {"r²SCAN": 1.86, "HSE06": 1.99, "PBEsol": 1.78}, "agreement_between_methods": "The three methods agree on the sign. They span 0.21 eV, or 11% of their mean size.", "parts_in_r²SCAN_eV": {"initial_state": 1.78, "screening": 0.08}, "alignment_and_images_included_in_r²SCAN_eV": 0.68, "reference_sites_in_r²SCAN": [{"neighbours": "4 O at 2.18 to 2.20 Å", "Bader_charge_e": 0.84}]}, {"line": "O 1s", "atom": "O3", "which": "the O whose bonds the defect changes most, or one of several such, which is on or near a site of its own, 2.2 Å from the nearest part of the defect", "neighbours_in_r²SCAN": "3 Zn at 1.91 to 1.92 Å and 1 Na at 2.16 Å", "Bader_charge_in_r²SCAN_e": -1.29, "against": "the line of O in the perfect crystal", "shift_eV": {"r²SCAN": -0.39, "HSE06": -0.4, "PBEsol": -0.37}, "agreement_between_methods": "The three methods agree on the sign. They span 0.03 eV, or 8% of their mean size.", "parts_in_r²SCAN_eV": {"initial_state": -0.52, "screening": 0.13}, "alignment_and_images_included_in_r²SCAN_eV": 0.31, "reference_sites_in_r²SCAN": [{"neighbours": "4 Zn at 1.97 to 1.98 Å", "Bader_charge_e": -1.27}]}, {"line": "Zn 2p", "atom": "Zn6", "which": "the Zn whose bonds the defect changes most, or one of several such, which is on or near a site of its own, 2.5 Å from the nearest part of the defect", "neighbours_in_r²SCAN": "3 O at 1.88 to 1.89 Å", "Bader_charge_in_r²SCAN_e": 1.19, "against": "the line of Zn in the perfect crystal", "shift_eV": {"r²SCAN": 1.42, "HSE06": 1.53, "PBEsol": 1.32}, "agreement_between_methods": "The three methods agree on the sign. They span 0.21 eV, or 15% of their mean size.", "parts_in_r²SCAN_eV": {"initial_state": 1.69, "screening": -0.27}, "alignment_and_images_included_in_r²SCAN_eV": 0.31, "reference_sites_in_r²SCAN": [{"neighbours": "4 O at 1.97 to 1.98 Å", "Bader_charge_e": 1.27}]}], "structure_in_r²SCAN": {"shape": "One Na lies on a 4-fold site of Zn, with 3 O at 2.15 to 2.18 Å. A 4-fold site of O is empty, 1.86 Å from the Na.", "largest_force_eV_per_Å": 0.02, "triplet_above_the_closed_shell_at_this_structure_and_k_point_eV": 1.93, "nearest_and_most_shifted_atoms": {"columns": "atom, x, y and z (Å from the defect's middle), Bader charge (e), and initial-state shift (eV; Na 1s, O 1s and Zn 2p) from its own site in the perfect crystal, or for one of the defect's own atoms from its reference", "rows": ["Na1 -0.765 0.447 0.283 +0.85 +1.78", "O2 -2.573 -0.545 -0.341 -1.29 -0.51", "O3 -0.822 2.509 -0.345 -1.29 -0.52", "O4 -0.825 0.480 2.459 -1.29 -0.44", "Zn5 0.757 -2.780 0.486 +1.19 +1.69", "Zn6 2.771 0.736 0.499 +1.19 +1.69", "Zn7 0.759 -0.440 -2.835 +1.21 +1.43", "O8 -0.885 0.510 -2.888 -1.27 +0.61", "O9 0.769 -2.316 2.326 -1.26 +0.71", "Zn10 -0.854 2.407 -2.261 +1.27 +0.13", "Zn11 -2.513 -0.465 -2.257 +1.27 +0.13", "O12 2.384 0.488 2.337 -1.26 +0.70", "O13 0.755 -2.339 -2.899 -1.27 +0.68", "O14 2.402 0.511 -2.896 -1.27 +0.67", "O15 4.003 -0.456 -0.298 -1.26 +0.72", "Zn16 0.757 -0.447 3.001 +1.27 +0.29", "O17 2.402 -3.251 -0.310 -1.26 +0.73", "O18 -0.885 -3.261 -0.306 -1.26 +0.69"]}, "references": {"Na_Zn(-1)": "One Na lies on a 4-fold site of Zn, with 4 O at 2.18 to 2.20 Å."}, "primitive_cell_Å": ["3.2354 0.0000 0.0000", "-1.6177 2.8020 0.0000", "0.0000 0.0000 5.2115"], "supercell_matrix": [[2, 4, -1], [1, -3, -1], [-4, -3, -1]], "nearest_image_Å": 12.4}, "run_times": ["r²SCAN relaxation in VASP, with core levels and a triplet's single point, 2 runs (139 to 140 atoms): 674 to 1,198 s each on 16 vCPUs (AMD EPYC).", "r²SCAN relaxation of the perfect cell in VASP, with core levels (140 atoms): 606 s on 16 vCPUs (AMD EPYC).", "r²SCAN single point in VASP, and its Bader charges in critic2, 3 runs (139 to 140 atoms): 311 to 525 s each on 16 vCPUs (AMD EPYC).", "r²SCAN single points without a core hole and with each, in VASP, from a semilocal warm-up, 4 runs (139 to 140 atoms): 590 to 1,153 s each on 16 vCPUs (AMD EPYC, Intel Xeon).", "HSE06 single point without a core hole, in VASP, from a semilocal warm-up, 3 runs (139 to 140 atoms): 999 to 1,507 s each on 16 vCPUs (AMD EPYC, Intel Xeon).", "HSE06 single point with a core hole, in VASP, from a semilocal warm-up, 6 runs (139 to 140 atoms): 1,057 to 1,996 s each on 16 vCPUs (AMD EPYC, Intel Xeon).", "PBEsol single points without a core hole and with each, in VASP, from a semilocal warm-up, 4 runs (139 to 140 atoms): 512 to 827 s each on 16 vCPUs (AMD EPYC).", "PBEsol single point without a core hole, in VASP, from a semilocal warm-up (140 atoms): 241 s on 16 vCPUs (AMD EPYC)."]}